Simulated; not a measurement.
{"fragment": "CH3N(C)CH2CN(CH3)CH3", "formula": "C6H11N2", "face": "Ni(111)", "about": "Part of a network of reactions for the thermal atomic layer deposition of Ni on itself. The slab was cut from the crystal at rev-vdW-DF2's lattice (a = 3.497 Å), and is 6.1 Å thick, with its lowest 50% of atoms held. It's a magnet in rev-vdW-DF2, with up to 0.7 μB on an atom, and the learned potentials that proposed its structures take no spin. In rev-vdW-DF2's tests of this slab with Cl, CO and an adatom, a finer k-mesh than the energies' moved an energy of adsorption by up to 0.01 eV (0.8%), a wider cell (where the site was the same) by 0.007 eV (0.4%), and more held layers by 0.01 eV (0.6%), where the percentages are of those energies' mean size. r²SCAN+rVV10 makes the clean slab a stronger magnet than rev-vdW-DF2 does (0.81 μB an atom against 0.65), and can stand apart on it: counted from CH₄ and H₂, it puts a C atom 0.48 eV higher, against at most 0.13 on the pure metals without spin.", "method": "Plane-wave PAW DFT. rev-vdW-DF2 made the structures and vibrations, from starts that learned potentials proposed, and r²SCAN+rVV10, optB88-vdW and RPBE are single points on those structures. optB88-vdW is close kin to rev-vdW-DF2, so their agreement shows little, and RPBE has no dispersion, so it binds large fragments too weakly. A star marks what is adsorbed. Each fragment is alone in its cell on a clean face, where a film that grows is crowded and rough. Energies are electronic, with no zero-point energy unless they say so. The slab is Ni64, with its lowest 32 atoms held, in a cell of 0.85 nm² by 22.5 Å, with a dipole correction. Its k-mesh is 2×2 shifted for structures and 3×3 shifted for energies, which are extrapolated from a Gaussian smearing of 0.2 eV. Each energy had a search for lower electronic states. rev-vdW-DF2's also tested for a magnet, and the other methods have spin only where it found one. Free molecules and solids were relaxed in rev-vdW-DF2 too, in cells and meshes of their own, and each method has one cutoff for them and the slab. Atoms count as bonded within 1.22 times the sum of their covalent radii plus 0.1 Å, and hollows of different stacking aren't told apart. Wavenumbers are with the slab held still, so by the reduced mass the stretch of a bond to one of its atoms is too low, by up to about half where that atom is much the lighter.", "search": "The learned potential PET-MAD relaxed 112 starts, which were made by docking it at random sites. It then tried 96 changes to the lowest. Another learned potential relaxed 144 more starts. DFT relaxed 5 of the proposed structures.", "known_errors": ["Against 9 binding energies of H, O and small molecules on Ru, Rh and Ir, derived from measurements, the mean absolute error was 0.33 eV (29% of the mean size) in rev-vdW-DF2, 0.49 (43%) in r²SCAN+rVV10, 0.33 (29%) in optB88-vdW and 0.29 (25%) in RPBE. In rev-vdW-DF2, all of them were too strong. RPBE's error is mostly that of NH₃ and two alkanes, which it binds too weakly or not at all. In rev-vdW-DF2, 7 differences between them of over 0.2 eV (0.61 on average) were 25% off, and 100% had the right sign. So rev-vdW-DF2 missed our pass mark (0.2 eV and 25%, with differences under 50% off and 85% right in sign). Trends between faces are barely tested. No measured case had a halogen, a precursor or a large ligand, or was on Mo or a compound.", "A random 75 early fragments were searched again, about three times as hard and from another seed. In rev-vdW-DF2 that found a state over 0.1 eV lower (3% of a mean formation energy) in 6 of them, by at most 0.8 eV. The larger ones among them had had about 50 to 65 starts on PET-MAD, where later ones have 112."], "first_starts_that_became_something_else_on_PET-MAD": {"CH3N(CH3)CCH2* + CH3NC*": 4, "cyclo[C(N(CH3)2)CH2N(CH3)C]*": 2}, "formation_energy_eV": {"reaction": "6 CH4(g) + 2 NH3(g) → CH3N(C)CH2CN(CH3)CH3* + 9.5 H2(g)", "rev-vdW-DF2": 5.82, "r²SCAN+rVV10": 6.67, "optB88-vdW": 5.8, "RPBE": 9.06, "range": "3.26 eV, 48% of their mean size (0.87 eV without RPBE)", "signs": "agree"}, "in_rev-vdW-DF2": {"bonded": "C to 3 Ni; C to 2 Ni; N to 1 Ni", "bonds_to_the_slab_Å": {"C1–Ni(s)": [1.86, 1.87, 1.87], "C10–Ni(s)": [1.92, 1.94], "N11–Ni(s)": [2.01]}, "own_bonds_Å": {"C1–N2": 1.36, "N2–C3": 1.46, "N2–C7": 1.48, "C7–C10": 1.54, "C10–N11": 1.48, "N11–C12": 1.48, "N11–C16": 1.48}, "bader_charge_e": -0.51, "bader_charges_e": {"C1": 0.07, "N2": -1.05, "C3": 0.33, "C7": 0.31, "C10": -0.01, "N11": -0.93, "C12": 0.29, "C16": 0.28}, "work_function_eV": {"clean": 5.33, "with_it": 3.59}, "d_band_centre_of_the_bonded_atoms_when_clean_eV": -1.46, "moment_of_the_cell_μB": {"clean": 41.45, "with_it": 39.0}, "largest_move_of_a_slab_atom_Å": 0.18, "wavenumbers_cm-1": "75 106 114 152 181 187 217 249 263 265 291 302 323 360 430 439 464 587 602 674 747 867 890 978 980 993 1043 1067 1087 1118 1139 1146 1181 1195 1210 1347 1367 1390 1398 1403 1415 1416 1424 1428 1437 1459 2835 2878 2889 2894 2918 2957 2967 2976 3005 3009 3034", "poses_and_their_eV_above_it_on_the_structures_mesh": [["C to 3 Ni; C to 2 Ni; N to 1 Ni", 0.0], ["C to 3 Ni (×2); N to 1 Ni", 0.0], ["C to 3 Ni (×2); N to 1 Ni", 0.03], ["C to 3 Ni; C to 2 Ni; N to 1 Ni", 0.05]], "structure_Å": "C1 0.00 0.00 1.24; N2 0.29 0.31 2.53; C3 0.70 -0.72 3.47; H4 1.79 -0.89 3.41; H5 0.44 -0.41 4.50; H6 0.18 -1.65 3.22; C7 0.87 1.66 2.67; H8 0.71 2.03 3.69; H9 1.97 1.58 2.50; C10 0.27 2.57 1.59; N11 -0.92 3.33 2.06; C12 -0.58 4.54 2.84; H13 -1.49 5.15 2.97; H14 0.18 5.13 2.29; H15 -0.18 4.26 3.83; C16 -1.91 2.54 2.83; H17 -1.53 2.31 3.84; H18 -2.15 1.61 2.31; H19 -2.83 3.14 2.93; Ni(s) 1.18 -0.79 0.02; Ni(s) -0.09 1.43 0.06; Ni(s) -1.30 -0.77 0.14; Ni(s) 1.18 3.49 0.17; Ni(s) -1.37 3.57 0.11"}, "run_times": ["a search for a fragment's poses with the learned potential PET-MAD (83 atoms): 791 s on 16 vCPUs (Intel Xeon).", "relaxations with a learned potential, and not DFT (83 atoms): 27 s on one shared H100.", "rev-vdW-DF2 relaxation of a slab, 6 runs (64 to 83 atoms): 78 to 504 s each on 16 vCPUs (AMD EPYC, Intel Xeon).", "rev-vdW-DF2 single point on a slab, with a search for lower electronic states, 4 runs (64 to 83 atoms): 145 to 286 s each on 16 vCPUs (AMD EPYC, Intel Xeon).", "r²SCAN+rVV10 single point on a slab, with a search for lower electronic states, 2 runs (64 to 83 atoms): 550 to 1,905 s each on 16 vCPUs (Intel Xeon).", "optB88-vdW single point on a slab, with a search for lower electronic states, 2 runs (64 to 83 atoms): 151 to 158 s each on 16 vCPUs (AMD EPYC).", "RPBE single point on a slab, with a search for lower electronic states, 2 runs (64 to 83 atoms): 164 to 316 s each on 16 vCPUs (AMD EPYC, Intel Xeon).", "rev-vdW-DF2 force constants of an adsorbate by finite differences in the DFT code, 4 runs (83 atoms): 788 to 1,627 s each on 16 vCPUs (AMD EPYC, Intel Xeon)."]}